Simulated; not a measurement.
{"formula": "La4ZrZn5", "space_group": "P4/mmm", "property": "relaxed structure and formation energy", "method": {"name": "r²SCAN", "program": "dft", "known_error": "On alloys and other crystals with few anions or none in our tests, it missed measured formation enthalpies by 0.05 eV per atom and volumes by 1.5% on average. Its competing phases and elements may have used any of our builds. Put on one zero, their energies agreed within 0.13 meV per atom in nine of ten, but about one magnetic run in fifty ended in another state."}, "notes": ["A learned potential took the relaxation's first steps, and DFT finished it. No distortion of lower symmetry was looked for, except any that an order of spins or orbitals brings, so the crystal may be unstable against one.", "The hull is built from a list of measured and predicted phases of these elements, in the same method. Most of those were relaxed by a learned potential and then loosely by DFT, which in a few left the potential's cell as it was.", "In our tests the cohesive energies of 22 transition metals missed by 0.4 eV per atom on average, and a compound carries its elements' errors in proportion.", "The states at the Fermi level are averaged over about 0.1 eV.", "A label such as La1 counts that element's sites, in the structure's order.", "Our list of phases has no other structure of this formula, so none was compared."], "caution": "Some of these results are doubtful; see the notes after them.", "structure": {"cell": {"a": 3.646, "c": 18.49}, "sites": [["La", "2g", 0, 0, 0.1849], ["La", "2g", 0, 0, 0.395], ["Zr", "1a", 0, 0, 0], ["Zn", "1d", 0.5, 0.5, 0.5], ["Zn", "2h", 0.5, 0.5, 0.0748], ["Zn", "2h", 0.5, 0.5, 0.2914]], "relaxed_in": "r²SCAN", "before_relaxation": {"source": "a calculated one from the Alexandria database", "space_group": "P4/mmm", "cell": {"a": 3.664, "c": 18.46}, "sites": [["La", "2g", 0, 0, 0.1847], ["La", "2g", 0, 0, 0.3951], ["Zr", "1a", 0, 0, 0], ["Zn", "1d", 0.5, 0.5, 0.5], ["Zn", "2h", 0.5, 0.5, 0.076], ["Zn", "2h", 0.5, 0.5, 0.2913]]}}, "values": {"formation_energy_eV_per_atom": -0.288, "energy_above_hull_meV_per_atom": 39, "cohesive_energy_eV_per_atom": 3.17, "band_gap_eV": 0.0, "states_at_fermi_level_per_eV_per_atom": 0.89, "unenhanced_sommerfeld_coefficient_mJ_per_K2_per_mol_of_atoms": 2.11, "density_g_per_cm3": 6.58, "volume_Å3_per_atom": 24.57, "magnetic_order": "antiferromagnetic", "kind_of_order_is_decided_in_this_method": true, "net_moment_μB_per_formula_unit": 0.0, "dimensions_of_bonding": 3, "is_polar": false, "nearest_neighbours_Å": {"Zn–Zn": 2.77, "Zr–Zn": 2.93, "La–Zn": 3.21}, "neighbours": {"La1": "8 Zn (4 at 3.24 and 4 at 3.28 Å), 1 Zr at 3.42 Å and 5 La (4 at 3.65 and 1 at 3.88 Å)", "La2": "8 Zn (4 at 3.21 and 4 at 3.23 Å) and 6 La (4 at 3.65 and 2 at 3.88 Å)", "Zr": "8 Zn at 2.93 Å, 2 La at 3.42 Å and 4 Zr at 3.65 Å", "Zn1": "8 La at 3.23 Å", "Zn2": "1 Zn at 2.77 Å, 4 Zr at 2.93 Å and 4 La at 3.28 Å", "Zn3": "8 La (4 at 3.21 and 4 at 3.24 Å)"}, "lowest_mixture_of_other_formulas": [{"formula": "LaZn", "space_group": "Pm-3m", "share_of_atoms": 0.8, "formation_energy_eV_per_atom": -0.329, "structure_is_from": "the Materials Project"}, {"formula": "ZrZn", "space_group": "Pm-3m", "share_of_atoms": 0.2, "formation_energy_eV_per_atom": -0.322, "structure_is_from": "the Materials Project"}], "energy_above_that_mixture_meV_per_atom": 39}, "notes_on_the_results": {"notes": ["The formation energy is relative to double hcp La, ω-Zr (lower in r²SCAN than its usual form) and hcp Zn.", "DFT often gives a metal weak moments that the real one lacks, so this one's may not be real."]}, "run_times": {"relaxation_and_ground_state": ["The learned potential PET-MAD, first guess at the structure, which DFT may not use (10 atoms): 11 s on 4 vCPUs (AMD EPYC).", "r²SCAN single point, 11 runs: from 10 s (10 atoms, 128 k-points, light settings) to 36 s (10 atoms, 128 k-points, spin-polarised, light settings) on 4 vCPUs (AMD EPYC), summing to 4.0 min.", "r²SCAN single point, 4 runs (20 atoms, spin-polarised): from 12 s (81 k-points, light settings) to 30 s (196 k-points) on 16 vCPUs (AMD EPYC), summing to 85 s.", "r²SCAN relaxation, 2 runs (4 steps): 7 s (10 atoms, 162 k-points) and 23 s (20 atoms, 100 k-points, spin-polarised) on 16 vCPUs (AMD EPYC).", "r²SCAN single point with band energies (20 atoms, 196 k-points, bands at 78 k-points, spin-polarised): 65 s on 16 vCPUs (AMD EPYC).", "Together these used 65 vCPU-minutes."]}}